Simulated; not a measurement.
{"formula": "La12GeSi5", "space_group": "Immm", "property": "relaxed structure and formation energy", "method": {"name": "r²SCAN", "program": "dft", "known_error": "On alloys and other crystals with few anions or none in our tests, it missed measured formation enthalpies by 0.05 eV per atom and volumes by 1.5% on average. Its competing phases and elements may have used any of our builds. Put on one zero, their energies agreed within 0.13 meV per atom in nine of ten, but about one magnetic run in fifty ended in another state."}, "notes": ["A learned potential took the relaxation's first steps, and DFT finished it. No distortion of lower symmetry was looked for, except any that an order of spins or orbitals brings, so the crystal may be unstable against one.", "The hull is built from a list of measured and predicted phases of these elements, in the same method. Most of those were relaxed by a learned potential and then loosely by DFT, which in a few left the potential's cell as it was.", "The states at the Fermi level are averaged over about 0.1 eV.", "A label such as La1 counts that element's sites, in the structure's order.", "The formation energy is relative to double hcp La, diamond Ge and diamond Si.", "Our list of phases has no other structure of this formula, so none was compared."], "caution": "Some of these results are doubtful; see the notes after them.", "structure": {"cell": {"a": 9.774, "b": 10.267, "c": 10.693}, "sites": [["La", "8l", 0, 0.1986, 0.2611], ["La", "8m", 0.2849, 0, 0.178], ["La", "8n", 0.237, 0.3189, 0], ["Ge", "2a", 0, 0, 0], ["Si", "2c", 0.5, 0.5, 0], ["Si", "4h", 0, 0.3812, 0.5], ["Si", "4j", 0.5, 0, 0.3887]], "relaxed_in": "r²SCAN", "before_relaxation": {"source": "a calculated one from the Alexandria database", "space_group": "Immm", "cell": {"a": 9.862, "b": 10.24, "c": 10.517}, "sites": [["La", "8l", 0, 0.1986, 0.2552], ["La", "8m", 0.2864, 0, 0.1765], ["La", "8n", 0.236, 0.3212, 0], ["Ge", "2a", 0, 0, 0], ["Si", "2c", 0.5, 0.5, 0], ["Si", "4h", 0, 0.3783, 0.5], ["Si", "4j", 0.5, 0, 0.387]]}}, "values": {"formation_energy_eV_per_atom": -0.582, "energy_above_hull_meV_per_atom": 48, "cohesive_energy_eV_per_atom": 4.71, "band_gap_eV": 0.0, "states_at_fermi_level_per_eV_per_atom": 0.73, "unenhanced_sommerfeld_coefficient_mJ_per_K2_per_mol_of_atoms": 1.72, "density_g_per_cm3": 5.82, "volume_Å3_per_atom": 29.81, "magnetic_order": "antiferromagnetic", "kind_of_order_is_decided_in_this_method": false, "net_moment_μB_per_formula_unit": 0.0, "dimensions_of_bonding": 3, "is_polar": false, "nearest_neighbours_Å": {"Si–Si": 2.38, "La–Si": 3.08, "La–Ge": 3.37}, "neighbours": {"La1": "3 Si (1 at 3.17, 1 at 3.27 and 1 at 3.48 Å), 1 Ge at 3.46 Å and 8 La at 3.56 to 3.83 Å", "La2": "3 Si (1 at 3.08 and 2 at 3.09 Å), 1 Ge at 3.37 Å and 9 La at 3.56 to 3.92 Å", "La3": "4 Si (1 at 3.17, 2 at 3.20 and 1 at 3.29 Å), 9 La at 3.63 to 3.92 Å and 1 Ge at 4.01 Å", "Ge": "12 La (4 at 3.37, 4 at 3.46 and 4 at 4.01 Å) [distorted icosahedron]", "Si1": "8 La (4 at 3.17 and 4 at 3.27 Å) [cube]", "Si2 and Si3": "1 Si at 2.38 to 2.44 Å and 8 La at 3.08 to 3.48 Å"}, "lowest_mixture_of_other_formulas": [{"formula": "La5Si3", "space_group": "I4/mcm", "share_of_atoms": 0.741, "formation_energy_eV_per_atom": -0.676, "structure_is_from": "the Materials Project"}, {"formula": "La7Ge3", "space_group": "P6_3mc", "share_of_atoms": 0.185, "formation_energy_eV_per_atom": -0.696, "structure_is_from": "Alexandria"}, {"formula": "La", "share_of_atoms": 0.074}], "energy_above_that_mixture_meV_per_atom": 48}, "notes_on_the_results": {"notes": ["The relaxed crystal is itself among the listed phases, one from Alexandria.", "The magnetic order is undecided, since the lowest states are too close to rank with confidence. DFT often gives a metal weak moments that the real one lacks, so this one's may not be real."]}, "run_times": {"relaxation_and_ground_state": ["The learned potential PET-MAD, first guess at the structure, which DFT may not use (18 atoms): 20 s on 4 vCPUs (AMD EPYC).", "r²SCAN single point (18 atoms, 3×3×3 k-mesh, spin-polarised): 49 s on 4 vCPUs (AMD EPYC).", "r²SCAN single point, 13 runs: from 10 s (18 atoms, 96 k-points, light settings) to 2.6 min (18 atoms, 96 k-points, spin-polarised, light settings) on 16 vCPUs (AMD EPYC), summing to 12 min.", "r²SCAN relaxation, 2 runs (18 atoms, 6 steps): 45 s (192 k-points) and 64 s (72 k-points, spin-polarised) on 16 vCPUs (AMD EPYC).", "r²SCAN single point with band energies (18 atoms, 192 k-points, bands at 90 k-points, spin-polarised): 3.2 min on 16 vCPUs (AMD EPYC).", "Together these used 4.7 vCPU-hours."]}}